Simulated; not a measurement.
{"formula": "LaHfNi2Si2", "space_group": "P-3m1", "property": "electric field gradients and quadrupole couplings", "method": {"name": "r²SCAN", "program": "our DFT code", "known_error": "In our tests on 74 crystals, 83 quadrupole couplings of various elements lay typically 10% from the measured ones, and within 25% four times in five, though small ones can be far off."}, "notes": ["The gradients are for atoms at rest. Vzz is the tensor's principal value of largest size. A coupling is the size of eQVzz/h, for the isotope's tabulated quadrupole moment Q (Stone, IAEA, INDC(NDS)-0833, 2021).", "Spin–orbit coupling is left out, which can move the gradients at and beside Hf. In our tests it moved some heavy elements' by next to nothing, and Bi's in Bi₂Se₃ by over half.", "The gradient at Ni is less sure than the known error says. In our repeats of gradients over 0.3 × 10²¹ V/m² that passed our other checks, our DFT code's and VASP's sizes differed by over a quarter at 17 of 48 sites of Ni and 12 of 44 of Ir, against 4% of all others."], "caution": "Some of these results are doubtful; see the notes after them.", "structure": {"cell": {"a": 4.104, "c": 7.232}, "sites": [["La", "1a", 0, 0, 0], ["Hf", "1b", 0, 0, 0.5], ["Ni", "2d", "1/3", "2/3", 0.327], ["Si", "2d", "1/3", "2/3", 0.7051]], "relaxed_in": "r²SCAN", "starting_structure": "a guess, made by putting other elements into another crystal's structure, and relaxing or resizing it with learned potentials"}, "values": {"sites": {"La": {"Vzz_1e21_V_per_m2": -9.03, "asymmetry": 0.0, "Vzz_axis": "along c", "isotope": "139La", "quadrupole_coupling_size_MHz": 45.0, "highest_NQR_line_MHz": 9.63}, "Hf": {"Vzz_1e21_V_per_m2": 7.15, "asymmetry": 0.0, "isotope": "177Hf", "quadrupole_coupling_size_MHz": 583, "highest_NQR_line_MHz": 125}, "Ni": {"Vzz_1e21_V_per_m2": 3.97, "asymmetry": 0.0, "isotope": "61Ni", "quadrupole_coupling_size_MHz": 15.5, "highest_NQR_line_MHz": 7.77}, "Si": {"Vzz_1e21_V_per_m2": 2.68, "asymmetry": 0.0}}}, "ground_state": {"method": "r²SCAN", "program": "our DFT code", "energy_above_hull_meV_per_atom": 4, "magnetic_order": "none"}, "notes_on_the_results": {"notes": ["At Hf, Ni and Si, a coarser mesh of k-points may change the gradient by up to a quarter, or by 0.04 × 10²¹ V/m² where it is small."]}, "run_times": {"this_property": ["Our DFT code, r²SCAN single point with electric field gradients (6 atoms, 4,356 k-points): 18 s on 16 vCPUs (AMD EPYC).", "Our DFT code, r²SCAN single point with electric field gradients (6 atoms, 2,187 k-points): 27 s on 4 vCPUs (AMD EPYC).", "Together these used 6.6 vCPU-minutes."]}}